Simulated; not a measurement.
{"series": "NH2* → NH* + H*, on the clean faces of conductors", "what_changes": "the face", "about": "These values are gathered from the members' own records, and the series may have further members that aren't given here. A pair of members is compared in the methods that have both. The methods disagree on it if two put it in opposite orders, each by more than any stated margin, and it's otherwise too close to tell if one is within that margin. Signs are counted likewise. A percentage is null where the mean size is within the margin. Agreement between methods doesn't show that they're right.", "quantities": [{"quantity": "the reaction's energy, in eV", "methods_and_checks": ["Plane-wave PAW DFT. rev-vdW-DF2 made the structures and vibrations, from starts that learned potentials proposed, and r²SCAN+rVV10, optB88-vdW and RPBE are single points on those structures. optB88-vdW is close kin to rev-vdW-DF2, so their agreement shows little, and RPBE has no dispersion, so it binds large fragments too weakly. A star marks what is adsorbed. Each fragment is alone in its cell on a clean face, where a film that grows is crowded and rough. Energies are electronic, with no zero-point energy unless they say so. Against 9 binding energies of H, O and small molecules on Ru, Rh and Ir, derived from measurements, the mean absolute error was 0.33 eV (29% of the mean size) in rev-vdW-DF2, 0.49 (43%) in r²SCAN+rVV10, 0.33 (29%) in optB88-vdW and 0.29 (25%) in RPBE. In rev-vdW-DF2, all of them were too strong. RPBE's error is mostly that of NH₃ and two alkanes, which it binds too weakly or not at all. In rev-vdW-DF2, 7 differences between them of over 0.2 eV (0.61 on average) were 25% off, and 100% had the right sign. So rev-vdW-DF2 missed our pass mark (0.2 eV and 25%, with differences under 50% off and 85% right in sign). Trends between faces are barely tested. No measured case had a halogen, a precursor or a large ligand, or was on Mo or a compound."], "members": [{"member": "Al₃Sc(111)", "rev-vdW-DF2": -0.59, "r²SCAN+rVV10": -0.64, "optB88-vdW": -0.65, "RPBE": -0.44}, {"member": "Al₃Ta(110)", "rev-vdW-DF2": 0.35, "r²SCAN+rVV10": 0.4, "optB88-vdW": 0.28, "RPBE": 0.56}, {"member": "Al₃Ti(110)", "rev-vdW-DF2": -0.17, "r²SCAN+rVV10": -0.12, "optB88-vdW": -0.22, "RPBE": 0.12}, {"member": "C49-TiSi₂(021)", "rev-vdW-DF2": 0.1, "r²SCAN+rVV10": 0.17, "optB88-vdW": 0.06, "RPBE": 0.25}, {"member": "C54-TiSi₂(111)", "rev-vdW-DF2": 0.02, "r²SCAN+rVV10": 0.09, "optB88-vdW": -0.01, "RPBE": 0.22}, {"member": "C54-TiSi₂(131)", "rev-vdW-DF2": -0.39, "r²SCAN+rVV10": -0.41, "optB88-vdW": -0.4, "RPBE": -0.25}, {"member": "Co(0001)", "rev-vdW-DF2": -0.47, "r²SCAN+rVV10": -0.31, "optB88-vdW": -0.42, "RPBE": -0.29}, {"member": "CoAl(110)", "rev-vdW-DF2": -0.62, "r²SCAN+rVV10": -0.66, "optB88-vdW": -0.57, "RPBE": -0.46}, {"member": "CoSi(100)", "note": "NH2* has a moment, but r²SCAN+rVV10 would make the whole slab a magnet. So that method ran without spin, and its energy includes rev-vdW-DF2's change with spin, of -0.00 eV.", "rev-vdW-DF2": 0.6, "r²SCAN+rVV10": 0.67, "optB88-vdW": 0.57, "RPBE": 0.79}, {"member": "CoSi₂(110)", "rev-vdW-DF2": 0.11, "r²SCAN+rVV10": 0.04, "optB88-vdW": 0.08, "RPBE": 0.18}, {"member": "CoSi₂(111)", "rev-vdW-DF2": 0.8, "r²SCAN+rVV10": 0.98, "optB88-vdW": 0.75, "RPBE": 0.8}, {"member": "CsCl-type RuSi(110)", "rev-vdW-DF2": -0.02, "r²SCAN+rVV10": -0.07, "optB88-vdW": 0.04, "RPBE": 0.22}, {"member": "Cu(111)", "rev-vdW-DF2": 0.41, "r²SCAN+rVV10": 0.29, "optB88-vdW": 0.45, "RPBE": 0.52}, {"member": "D0₂₃-ZrAl₃(110)", "rev-vdW-DF2": 0.17, "r²SCAN+rVV10": 0.23, "optB88-vdW": 0.1, "RPBE": 0.36}, {"member": "HfN(100)", "rev-vdW-DF2": 0.66, "r²SCAN+rVV10": 0.42, "optB88-vdW": 0.47, "RPBE": 0.33}, {"member": "HfSi(210)", "rev-vdW-DF2": -0.5, "r²SCAN+rVV10": -0.54, "optB88-vdW": -0.49, "RPBE": -0.35}, {"member": "Ir(100)", "rev-vdW-DF2": 0.17, "r²SCAN+rVV10": 0.1, "optB88-vdW": 0.24, "RPBE": 0.3}, {"member": "Ir(111)", "rev-vdW-DF2": -0.21, "r²SCAN+rVV10": -0.25, "optB88-vdW": -0.19, "RPBE": -0.15}, {"member": "Ir(211)", "rev-vdW-DF2": 0.11, "r²SCAN+rVV10": 0.07, "optB88-vdW": 0.14, "RPBE": 0.14}, {"member": "IrAl(110)", "rev-vdW-DF2": -0.21, "r²SCAN+rVV10": -0.26, "optB88-vdW": -0.22, "RPBE": -0.09}, {"member": "IrSi(011)", "rev-vdW-DF2": 1.06, "r²SCAN+rVV10": 0.96, "optB88-vdW": 1.19, "RPBE": 1.27}, {"member": "MnP-type RhSi(011)", "rev-vdW-DF2": 1.25, "r²SCAN+rVV10": 1.32, "optB88-vdW": 1.23, "RPBE": 1.38}, {"member": "Mo(110)", "rev-vdW-DF2": -0.92, "r²SCAN+rVV10": -1.03, "optB88-vdW": -0.89, "RPBE": -0.81}, {"member": "Mo(111)", "rev-vdW-DF2": -0.28, "r²SCAN+rVV10": -0.28, "optB88-vdW": -0.22, "RPBE": -0.03}, {"member": "Mo(321)", "rev-vdW-DF2": -0.4, "r²SCAN+rVV10": -0.48, "optB88-vdW": -0.38, "RPBE": -0.27}, {"member": "Mo₃Si(110)", "rev-vdW-DF2": 0.4, "r²SCAN+rVV10": 0.48, "optB88-vdW": 0.44, "RPBE": 0.57}, {"member": "Mo₅Si₃(110)", "rev-vdW-DF2": -0.2, "r²SCAN+rVV10": -0.23, "optB88-vdW": -0.18, "RPBE": -0.06}, {"member": "NbSi₂(10-12)", "note": "NH* moves an atom of the slab by 0.77 Å, so it doesn't simply lie on the face as that was cut.", "rev-vdW-DF2": -0.2, "r²SCAN+rVV10": -0.17, "optB88-vdW": -0.27, "RPBE": -0.03}, {"member": "Ni(111)", "rev-vdW-DF2": -0.38, "r²SCAN+rVV10": -0.31, "optB88-vdW": -0.32, "RPBE": -0.23}, {"member": "NiAl(100)", "rev-vdW-DF2": 0.34, "r²SCAN+rVV10": 0.45, "optB88-vdW": 0.19, "RPBE": 0.42}, {"member": "NiAl(110)", "rev-vdW-DF2": -0.17, "r²SCAN+rVV10": -0.35, "optB88-vdW": -0.14, "RPBE": -0.01}, {"member": "NiSi(010)", "rev-vdW-DF2": -0.29, "r²SCAN+rVV10": -0.41, "optB88-vdW": -0.33, "RPBE": -0.21}, {"member": "NiSi(111)", "rev-vdW-DF2": -0.21, "r²SCAN+rVV10": -0.29, "optB88-vdW": -0.23, "RPBE": -0.06}, {"member": "NiSi₂(111)", "rev-vdW-DF2": 0.87, "r²SCAN+rVV10": 1.06, "optB88-vdW": 0.8, "RPBE": 1.01}, {"member": "Ni₂Al₃(10-11)", "rev-vdW-DF2": -0.05, "r²SCAN+rVV10": -0.08, "optB88-vdW": -0.14, "RPBE": 0.1}, {"member": "Pt(111)", "rev-vdW-DF2": -0.1, "r²SCAN+rVV10": -0.23, "optB88-vdW": -0.01, "RPBE": 0.03}, {"member": "PtSi(011)", "note": "NH* moves an atom of the slab by 1.4 Å, so it doesn't simply lie on the face as that was cut.", "rev-vdW-DF2": 0.75, "r²SCAN+rVV10": 0.71, "optB88-vdW": 0.67, "RPBE": 0.81}, {"member": "Rh(100)", "rev-vdW-DF2": -0.17, "r²SCAN+rVV10": -0.25, "optB88-vdW": -0.1, "RPBE": -0.01}, {"member": "Rh(111)", "rev-vdW-DF2": -0.28, "r²SCAN+rVV10": -0.34, "optB88-vdW": -0.22, "RPBE": -0.19}, {"member": "Rh(211)", "rev-vdW-DF2": 0.19, "r²SCAN+rVV10": 0.14, "optB88-vdW": 0.25, "RPBE": 0.34}, {"member": "RhAl(110)", "rev-vdW-DF2": -0.23, "r²SCAN+rVV10": -0.31, "optB88-vdW": -0.22, "RPBE": -0.1}, {"member": "Ru(0001)", "rev-vdW-DF2": -0.68, "r²SCAN+rVV10": -0.77, "optB88-vdW": -0.62, "RPBE": -0.55}, {"member": "Ru(10-11)", "rev-vdW-DF2": -0.64, "r²SCAN+rVV10": -0.74, "optB88-vdW": -0.54, "RPBE": -0.46}, {"member": "Ru(10-15)", "rev-vdW-DF2": -0.06, "r²SCAN+rVV10": -0.09, "optB88-vdW": 0.01, "RPBE": 0.1}, {"member": "RuAl(100)", "rev-vdW-DF2": 0.66, "r²SCAN+rVV10": 0.81, "optB88-vdW": 0.58, "RPBE": 0.77}, {"member": "RuAl(110)", "rev-vdW-DF2": -0.58, "r²SCAN+rVV10": -0.7, "optB88-vdW": -0.57, "RPBE": -0.39}, {"member": "ScSi(010)", "rev-vdW-DF2": 0.55, "r²SCAN+rVV10": 0.61, "optB88-vdW": 0.53, "RPBE": 0.7}, {"member": "TaSi₂(10-12)", "note": "NH* moves an atom of the slab by 0.77 Å, so it doesn't simply lie on the face as that was cut.", "rev-vdW-DF2": -0.26, "r²SCAN+rVV10": -0.23, "optB88-vdW": -0.32, "RPBE": -0.08}, {"member": "TiN(100)", "rev-vdW-DF2": 1.2, "r²SCAN+rVV10": 1.07, "optB88-vdW": 1.07, "RPBE": 1.09}, {"member": "TiSi(210)", "rev-vdW-DF2": -0.46, "r²SCAN+rVV10": -0.47, "optB88-vdW": -0.46, "RPBE": -0.22}, {"member": "Ti₅Si₃(0001)", "note": "NH2* has no spin in r²SCAN+rVV10, which would make the slab a stronger magnet. Its energy includes rev-vdW-DF2's change with spin less the clean slab's, of -0.04 eV. NH2* had the program's warning on its electronic state: unconfirmed state. H* has no spin in r²SCAN+rVV10, which would make the slab a stronger magnet. Its energy includes rev-vdW-DF2's change with spin less the clean slab's, of -0.03 eV. H* had the program's warning on its electronic state: changed order, unconfirmed state. NH* has no spin in r²SCAN+rVV10, which would make the slab a stronger magnet. Its energy includes rev-vdW-DF2's change with spin less the clean slab's, of -0.02 eV. NH* had the program's warning on its electronic state: unconfirmed state.", "rev-vdW-DF2": -1.8, "r²SCAN+rVV10": -1.9, "optB88-vdW": -1.79, "RPBE": -1.63}, {"member": "W(110)", "rev-vdW-DF2": -0.98, "r²SCAN+rVV10": -1.17, "optB88-vdW": -0.92, "RPBE": -0.89}, {"member": "ZrSi₂(021)", "rev-vdW-DF2": -0.09, "r²SCAN+rVV10": -0.03, "optB88-vdW": -0.13, "RPBE": 0.07}, {"member": "hexagonal MoSi₂(10-11)", "rev-vdW-DF2": 0.14, "r²SCAN+rVV10": 0.2, "optB88-vdW": 0.1, "RPBE": 0.23}, {"member": "tetragonal MoSi₂(110)", "rev-vdW-DF2": -0.24, "r²SCAN+rVV10": -0.28, "optB88-vdW": -0.25, "RPBE": -0.12}, {"member": "tetragonal MoSi₂(112)", "rev-vdW-DF2": -0.12, "r²SCAN+rVV10": -0.12, "optB88-vdW": -0.15, "RPBE": 0.11}, {"member": "tetragonal WSi₂(112)", "rev-vdW-DF2": -0.08, "r²SCAN+rVV10": -0.07, "optB88-vdW": -0.11, "RPBE": 0.16}, {"member": "β-Mo₂N(001)", "rev-vdW-DF2": -0.28, "r²SCAN+rVV10": -0.14, "optB88-vdW": -0.21, "RPBE": -0.09}, {"member": "γ-TiAl(110)", "rev-vdW-DF2": -0.64, "r²SCAN+rVV10": -0.66, "optB88-vdW": -0.65, "RPBE": -0.31}, {"member": "δ-Ni₂Si(100)", "rev-vdW-DF2": 0.62, "r²SCAN+rVV10": 0.66, "optB88-vdW": 0.63, "RPBE": 0.65}, {"member": "ε-TaN(10-11)", "rev-vdW-DF2": -0.64, "r²SCAN+rVV10": -0.66, "optB88-vdW": -0.66, "RPBE": -0.55}, {"member": "η₂-CuAl(001)", "rev-vdW-DF2": 0.72, "r²SCAN+rVV10": 0.89, "optB88-vdW": 0.59, "RPBE": 0.77}, {"member": "θ-CuAl₂(001)", "rev-vdW-DF2": -0.17, "r²SCAN+rVV10": 0.0, "optB88-vdW": -0.3, "RPBE": -0.14}, {"member": "θ-CuAl₂(101)", "rev-vdW-DF2": 0.02, "r²SCAN+rVV10": 0.06, "optB88-vdW": -0.04, "RPBE": 0.12}], "agreement": {"margin": 0.05, "all methods but RPBE": {"on_each_member's_sign": {"agree": 55, "disagree": 0, "too_close_to_tell": 9}, "on_each_pair's_order": {"agree": 1719, "disagree": 71, "too_close_to_tell": 226}}, "all methods": {"on_each_member's_sign": {"agree": 48, "disagree": 7, "too_close_to_tell": 9}, "on_each_pair's_order": {"agree": 1688, "disagree": 88, "too_close_to_tell": 240}}, "r²SCAN+rVV10 against rev-vdW-DF2": {"on_each_member's_sign": {"agree": 57, "disagree": 0, "too_close_to_tell": 7}, "on_each_pair's_order": {"agree": 1781, "disagree": 29, "too_close_to_tell": 206}, "mean_difference": -0.0103, "mean_absolute_difference_as_percent_of_the_mean_size": 18.6, "mean_absolute_difference_in_changes_between_members_as_percent_of_their_mean_size": 17.9}, "optB88-vdW against rev-vdW-DF2": {"on_each_member's_sign": {"agree": 58, "disagree": 0, "too_close_to_tell": 6}, "on_each_pair's_order": {"agree": 1799, "disagree": 9, "too_close_to_tell": 208}, "mean_difference": -0.00891, "mean_absolute_difference_as_percent_of_the_mean_size": 12.5, "mean_absolute_difference_in_changes_between_members_as_percent_of_their_mean_size": 12.2}, "RPBE against rev-vdW-DF2": {"on_each_member's_sign": {"agree": 50, "disagree": 5, "too_close_to_tell": 9}, "on_each_pair's_order": {"agree": 1795, "disagree": 16, "too_close_to_tell": 205}, "mean_difference": 0.133, "mean_absolute_difference_as_percent_of_the_mean_size": 34.8, "mean_absolute_difference_in_changes_between_members_as_percent_of_their_mean_size": 14.7}}}, {"quantity": "the barrier, as the rise from the reactants to the highest of them, the top and the products, in eV", "methods_and_checks": ["Plane-wave PAW DFT. rev-vdW-DF2 made the structures and vibrations, from starts that learned potentials proposed, and r²SCAN+rVV10, optB88-vdW and RPBE are single points on those structures. optB88-vdW is close kin to rev-vdW-DF2, so their agreement shows little, and RPBE has no dispersion, so it binds large fragments too weakly. A star marks what is adsorbed. Each fragment is alone in its cell on a clean face, where a film that grows is crowded and rough. Energies are electronic, with no zero-point energy unless they say so. Against 15 barriers of small molecules on Ru, Rh, Ir and NiAl, derived from measurements (three are those of functionals that match molecular beams, one of them RPBE), the mean absolute error was 0.41 eV (46% of the mean size) in rev-vdW-DF2, 0.50 (55%) in r²SCAN+rVV10, 0.35 (39%) in optB88-vdW and 0.16 (18%) in RPBE. On average rev-vdW-DF2 put the 7 from the gas 0.56 eV (77%) too low, the 5 splittings on the surface 0.29 eV (31%) too low and the 3 recombinations 0.28 eV (22%) too high. In rev-vdW-DF2, 29 differences between them of over 0.2 eV (0.87 on average) were 58% off, and 86% had the right sign. So rev-vdW-DF2 missed our pass mark (0.2 eV and 25%, with differences under 50% off and 85% right in sign). RPBE met it. Trends between faces are barely tested. No measured case had a halogen, a precursor or a large ligand, or was on Mo or a silicide."], "members": [{"member": "Al₃Sc(111)", "rev-vdW-DF2": 0.96, "r²SCAN+rVV10": 1.01, "optB88-vdW": 0.99, "RPBE": 1.08}, {"member": "Al₃Ta(110)", "rev-vdW-DF2": 1.46, "r²SCAN+rVV10": 1.56, "optB88-vdW": 1.48, "RPBE": 1.54}, {"member": "Al₃Ti(110)", "rev-vdW-DF2": 0.87, "r²SCAN+rVV10": 0.96, "optB88-vdW": 0.89, "RPBE": 1.09}, {"member": "C49-TiSi₂(021)", "rev-vdW-DF2": 1.16, "r²SCAN+rVV10": 1.31, "optB88-vdW": 1.18, "RPBE": 1.29}, {"member": "C54-TiSi₂(111)", "rev-vdW-DF2": 1.13, "r²SCAN+rVV10": 1.21, "optB88-vdW": 1.13, "RPBE": 1.21}, {"member": "C54-TiSi₂(131)", "rev-vdW-DF2": 1.07, "r²SCAN+rVV10": 1.16, "optB88-vdW": 1.13, "RPBE": 1.21}, {"member": "Co(0001)", "rev-vdW-DF2": 0.68, "r²SCAN+rVV10": 0.76, "optB88-vdW": 0.76, "RPBE": 0.81}, {"member": "CoAl(110)", "rev-vdW-DF2": 0.51, "r²SCAN+rVV10": 0.51, "optB88-vdW": 0.57, "RPBE": 0.65}, {"member": "CoSi(100)", "note": "NH2* has a moment, but r²SCAN+rVV10 would make the whole slab a magnet. So that method ran without spin, and its energy includes rev-vdW-DF2's change with spin, of -0.00 eV.", "rev-vdW-DF2": 1.52, "r²SCAN+rVV10": 1.61, "optB88-vdW": 1.54, "RPBE": 1.62}, {"member": "CoSi₂(110)", "rev-vdW-DF2": 1.17, "r²SCAN+rVV10": 1.23, "optB88-vdW": 1.21, "RPBE": 1.22}, {"member": "CoSi₂(111)", "rev-vdW-DF2": 1.51, "r²SCAN+rVV10": 1.61, "optB88-vdW": 1.51, "RPBE": 1.52}, {"member": "CsCl-type RuSi(110)", "rev-vdW-DF2": 0.98, "r²SCAN+rVV10": 0.97, "optB88-vdW": 1.09, "RPBE": 1.22}, {"member": "Cu(111)", "rev-vdW-DF2": 1.43, "r²SCAN+rVV10": 1.42, "optB88-vdW": 1.49, "RPBE": 1.57}, {"member": "D0₂₃-ZrAl₃(110)", "rev-vdW-DF2": 1.35, "r²SCAN+rVV10": 1.49, "optB88-vdW": 1.36, "RPBE": 1.53}, {"member": "HfN(100)", "rev-vdW-DF2": 1.87, "r²SCAN+rVV10": 1.88, "optB88-vdW": 1.81, "RPBE": 1.72}, {"member": "HfSi(210)", "rev-vdW-DF2": 0.97, "r²SCAN+rVV10": 1.03, "optB88-vdW": 1.04, "RPBE": 1.09}, {"member": "Ir(100)", "rev-vdW-DF2": 1.25, "r²SCAN+rVV10": 1.32, "optB88-vdW": 1.3, "RPBE": 1.34}, {"member": "Ir(111)", "rev-vdW-DF2": 1.04, "r²SCAN+rVV10": 1.05, "optB88-vdW": 1.1, "RPBE": 1.13}, {"member": "Ir(211)", "rev-vdW-DF2": 1.38, "r²SCAN+rVV10": 1.41, "optB88-vdW": 1.44, "RPBE": 1.51}, {"member": "IrAl(110)", "rev-vdW-DF2": 1.0, "r²SCAN+rVV10": 1.04, "optB88-vdW": 1.05, "RPBE": 1.1}, {"member": "IrSi(011)", "rev-vdW-DF2": 1.59, "r²SCAN+rVV10": 1.64, "optB88-vdW": 1.72, "RPBE": 1.81}, {"member": "MnP-type RhSi(011)", "rev-vdW-DF2": 1.81, "r²SCAN+rVV10": 1.96, "optB88-vdW": 1.88, "RPBE": 2.0}, {"member": "Mo(110)", "rev-vdW-DF2": 0.52, "r²SCAN+rVV10": 0.5, "optB88-vdW": 0.59, "RPBE": 0.62}, {"member": "Mo(111)", "rev-vdW-DF2": 1.0, "r²SCAN+rVV10": 1.1, "optB88-vdW": 1.07, "RPBE": 1.14}, {"member": "Mo(321)", "rev-vdW-DF2": 1.03, "r²SCAN+rVV10": 1.09, "optB88-vdW": 1.11, "RPBE": 1.25}, {"member": "Mo₃Si(110)", "rev-vdW-DF2": 1.43, "r²SCAN+rVV10": 1.59, "optB88-vdW": 1.46, "RPBE": 1.56}, {"member": "Mo₅Si₃(110)", "rev-vdW-DF2": 1.33, "r²SCAN+rVV10": 1.38, "optB88-vdW": 1.41, "RPBE": 1.48}, {"member": "NbSi₂(10-12)", "note": "NH* moves an atom of the slab by 0.77 Å, so it doesn't simply lie on the face as that was cut. The top moves an atom of the slab by 0.94 Å, so it doesn't simply lie on the face as that was cut.", "rev-vdW-DF2": 1.29, "r²SCAN+rVV10": 1.47, "optB88-vdW": 1.28, "RPBE": 1.47}, {"member": "Ni(111)", "rev-vdW-DF2": 0.74, "r²SCAN+rVV10": 0.8, "optB88-vdW": 0.82, "RPBE": 0.87}, {"member": "NiAl(100)", "rev-vdW-DF2": 1.3, "r²SCAN+rVV10": 1.42, "optB88-vdW": 1.28, "RPBE": 1.36}, {"member": "NiAl(110)", "rev-vdW-DF2": 0.97, "r²SCAN+rVV10": 0.89, "optB88-vdW": 1.03, "RPBE": 1.09}, {"member": "NiSi(010)", "rev-vdW-DF2": 1.07, "r²SCAN+rVV10": 1.17, "optB88-vdW": 1.09, "RPBE": 1.14}, {"member": "NiSi(111)", "rev-vdW-DF2": 0.87, "r²SCAN+rVV10": 0.93, "optB88-vdW": 0.92, "RPBE": 1.03}, {"member": "NiSi₂(111)", "rev-vdW-DF2": 1.62, "r²SCAN+rVV10": 1.76, "optB88-vdW": 1.64, "RPBE": 1.78}, {"member": "Ni₂Al₃(10-11)", "rev-vdW-DF2": 1.58, "r²SCAN+rVV10": 1.66, "optB88-vdW": 1.56, "RPBE": 1.75}, {"member": "Pt(111)", "rev-vdW-DF2": 1.15, "r²SCAN+rVV10": 1.11, "optB88-vdW": 1.23, "RPBE": 1.28}, {"member": "PtSi(011)", "note": "NH* moves an atom of the slab by 1.4 Å, so it doesn't simply lie on the face as that was cut.", "rev-vdW-DF2": 1.89, "r²SCAN+rVV10": 2.0, "optB88-vdW": 1.9, "RPBE": 1.95}, {"member": "Rh(100)", "rev-vdW-DF2": 1.12, "r²SCAN+rVV10": 1.15, "optB88-vdW": 1.18, "RPBE": 1.22}, {"member": "Rh(111)", "rev-vdW-DF2": 0.91, "r²SCAN+rVV10": 0.91, "optB88-vdW": 0.98, "RPBE": 1.01}, {"member": "Rh(211)", "rev-vdW-DF2": 1.26, "r²SCAN+rVV10": 1.29, "optB88-vdW": 1.35, "RPBE": 1.44}, {"member": "RhAl(110)", "rev-vdW-DF2": 0.96, "r²SCAN+rVV10": 0.99, "optB88-vdW": 0.99, "RPBE": 1.06}, {"member": "Ru(0001)", "rev-vdW-DF2": 0.69, "r²SCAN+rVV10": 0.69, "optB88-vdW": 0.75, "RPBE": 0.79}, {"member": "Ru(10-11)", "rev-vdW-DF2": 0.71, "r²SCAN+rVV10": 0.71, "optB88-vdW": 0.81, "RPBE": 0.83}, {"member": "Ru(10-15)", "rev-vdW-DF2": 1.15, "r²SCAN+rVV10": 1.19, "optB88-vdW": 1.24, "RPBE": 1.33}, {"member": "RuAl(100)", "rev-vdW-DF2": 1.5, "r²SCAN+rVV10": 1.58, "optB88-vdW": 1.54, "RPBE": 1.58}, {"member": "RuAl(110)", "rev-vdW-DF2": 0.71, "r²SCAN+rVV10": 0.74, "optB88-vdW": 0.73, "RPBE": 0.9}, {"member": "ScSi(010)", "rev-vdW-DF2": 1.95, "r²SCAN+rVV10": 2.09, "optB88-vdW": 1.96, "RPBE": 2.02}, {"member": "TaSi₂(10-12)", "note": "NH* moves an atom of the slab by 0.77 Å, so it doesn't simply lie on the face as that was cut. The top moves an atom of the slab by 0.94 Å, so it doesn't simply lie on the face as that was cut.", "rev-vdW-DF2": 1.28, "r²SCAN+rVV10": 1.46, "optB88-vdW": 1.27, "RPBE": 1.45}, {"member": "TiN(100)", "rev-vdW-DF2": 1.61, "r²SCAN+rVV10": 1.67, "optB88-vdW": 1.65, "RPBE": 1.68}, {"member": "TiSi(210)", "rev-vdW-DF2": 0.85, "r²SCAN+rVV10": 0.94, "optB88-vdW": 0.89, "RPBE": 1.05}, {"member": "Ti₅Si₃(0001)", "note": "NH2* has no spin in r²SCAN+rVV10, which would make the slab a stronger magnet. Its energy includes rev-vdW-DF2's change with spin less the clean slab's, of -0.04 eV. NH2* had the program's warning on its electronic state: unconfirmed state. H* has no spin in r²SCAN+rVV10, which would make the slab a stronger magnet. Its energy includes rev-vdW-DF2's change with spin less the clean slab's, of -0.03 eV. H* had the program's warning on its electronic state: changed order, unconfirmed state. NH* has no spin in r²SCAN+rVV10, which would make the slab a stronger magnet. Its energy includes rev-vdW-DF2's change with spin less the clean slab's, of -0.02 eV. NH* had the program's warning on its electronic state: unconfirmed state. The top has no spin in r²SCAN+rVV10, which would make the slab a stronger magnet. Its energy includes rev-vdW-DF2's change with spin less the clean slab's, of -0.03 eV. The top had the program's warning on its electronic state: unconfirmed state.", "rev-vdW-DF2": 0.42, "r²SCAN+rVV10": 0.44, "optB88-vdW": 0.48, "RPBE": 0.51}, {"member": "W(110)", "rev-vdW-DF2": 0.58, "r²SCAN+rVV10": 0.51, "optB88-vdW": 0.66, "RPBE": 0.66}, {"member": "ZrSi₂(021)", "rev-vdW-DF2": 1.25, "r²SCAN+rVV10": 1.42, "optB88-vdW": 1.28, "RPBE": 1.39}, {"member": "hexagonal MoSi₂(10-11)", "rev-vdW-DF2": 1.36, "r²SCAN+rVV10": 1.52, "optB88-vdW": 1.39, "RPBE": 1.44}, {"member": "tetragonal MoSi₂(110)", "rev-vdW-DF2": 1.14, "r²SCAN+rVV10": 1.2, "optB88-vdW": 1.2, "RPBE": 1.25}, {"member": "tetragonal MoSi₂(112)", "rev-vdW-DF2": 1.67, "r²SCAN+rVV10": 1.74, "optB88-vdW": 1.73, "RPBE": 1.92}, {"member": "tetragonal WSi₂(112)", "note": "The top moves distant atoms of the slab by up to 0.49 Å, so its energy may include a change of the face itself.", "rev-vdW-DF2": 1.69, "r²SCAN+rVV10": 1.73, "optB88-vdW": 1.76, "RPBE": 1.94}, {"member": "β-Mo₂N(001)", "rev-vdW-DF2": 1.1, "r²SCAN+rVV10": 1.23, "optB88-vdW": 1.15, "RPBE": 1.25}, {"member": "γ-TiAl(110)", "rev-vdW-DF2": 0.92, "r²SCAN+rVV10": 0.99, "optB88-vdW": 0.94, "RPBE": 1.12}, {"member": "δ-Ni₂Si(100)", "rev-vdW-DF2": 1.53, "r²SCAN+rVV10": 1.62, "optB88-vdW": 1.57, "RPBE": 1.65}, {"member": "ε-TaN(10-11)", "rev-vdW-DF2": 1.0, "r²SCAN+rVV10": 1.03, "optB88-vdW": 1.06, "RPBE": 1.1}, {"member": "η₂-CuAl(001)", "rev-vdW-DF2": 1.53, "r²SCAN+rVV10": 1.65, "optB88-vdW": 1.53, "RPBE": 1.61}, {"member": "θ-CuAl₂(001)", "rev-vdW-DF2": 1.21, "r²SCAN+rVV10": 1.42, "optB88-vdW": 1.17, "RPBE": 1.27}, {"member": "θ-CuAl₂(101)", "rev-vdW-DF2": 1.39, "r²SCAN+rVV10": 1.61, "optB88-vdW": 1.4, "RPBE": 1.5}], "agreement": {"margin": 0.05, "all methods but RPBE": {"on_each_member's_sign": {"agree": 64, "disagree": 0}, "on_each_pair's_order": {"agree": 1733, "disagree": 23, "too_close_to_tell": 260}}, "all methods": {"on_each_member's_sign": {"agree": 64, "disagree": 0}, "on_each_pair's_order": {"agree": 1683, "disagree": 39, "too_close_to_tell": 294}}, "r²SCAN+rVV10 against rev-vdW-DF2": {"on_each_member's_sign": {"agree": 64, "disagree": 0}, "on_each_pair's_order": {"agree": 1777, "disagree": 6, "too_close_to_tell": 233}, "mean_difference": 0.0709, "mean_absolute_difference_as_percent_of_the_mean_size": 6.6, "mean_absolute_difference_in_changes_between_members_as_percent_of_their_mean_size": 17.7}, "optB88-vdW against rev-vdW-DF2": {"on_each_member's_sign": {"agree": 64, "disagree": 0}, "on_each_pair's_order": {"agree": 1805, "disagree": 3, "too_close_to_tell": 208}, "mean_difference": 0.0427, "mean_absolute_difference_as_percent_of_the_mean_size": 4.0, "mean_absolute_difference_in_changes_between_members_as_percent_of_their_mean_size": 9.9}, "RPBE against rev-vdW-DF2": {"on_each_member's_sign": {"agree": 64, "disagree": 0}, "on_each_pair's_order": {"agree": 1756, "disagree": 8, "too_close_to_tell": 252}, "mean_difference": 0.125, "mean_absolute_difference_as_percent_of_the_mean_size": 10.9, "mean_absolute_difference_in_changes_between_members_as_percent_of_their_mean_size": 16.4}}}]}